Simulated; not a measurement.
{"formula": "Ba2PtZrO6", "space_group": "Fm-3m", "property": "Bader charges", "method": {"name": "r²SCAN, with Bader's analysis of the density", "program": "our DFT code", "known_error": "In our tests on over 100 crystals, our DFT code's and VASP's mean charges of an element differed by 0.01 e in the median, and by about 0.3 e at most, in perchlorates, where our DFT code's match a calculation with all the electrons."}, "notes": ["A Bader charge is not an oxidation state: in a salt it's usually smaller, and in an alloy it also counts how the atoms share the space.", "Our own script averages the atoms' charges, and gives any maximum of the density on a bond between two like atoms of a non-metal or metalloid to those atoms.", "The values leave out spin–orbit coupling.", "The remaining notes are on the crystal's structure and ground state.", "In our tests on compounds of Rh, Ir, Pd, Pt or Au with oxygen or a halogen, the gap in r²SCAN was typically 30 to 50% narrower than HSE06's, which may itself be too wide.", "With spin–orbit coupling a gap in r²SCAN is usually too narrow, so it needn't be nearer the real one than the gap without."], "structure": {"cell": {"a": 8.211}, "sites": [["Ba", "8c", 0.25, 0.25, 0.25], ["Pt", "4a", 0, 0, 0], ["Zr", "4b", 0.5, 0.5, 0.5], ["O", "24e", 0.2464, 0, 0]], "relaxed_in": "r²SCAN", "starting_structure": "a calculated one from the Alexandria database"}, "values": {"mean_charges_e": {"Ba": 1.58, "Pt": 1.65, "Zr": 2.59, "O": -1.23}, "mean_basin_volumes_Å3": {"Ba": 21.4, "Pt": 12.0, "Zr": 9.8, "O": 12.3}}, "ground_state": {"method": "r²SCAN", "program": "our DFT code", "energy_above_hull_meV_per_atom": 0, "magnetic_order": "none"}, "run_times": {"this_property": ["Our DFT code, r²SCAN single point with Bader charges (10 atoms, 7×7×7 k-mesh): 9 s on 4 vCPUs (AMD EPYC)."]}}